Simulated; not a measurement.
{"material": "amorphous Hf₂Si₂O₅N₂", "defect": "Se in place of O", "method": "These results are calculated by density functional theory, in the hybrid HSE06 unless a key names another functional. The film is modelled by 6 periodic cells, with no surface, which were chosen from 12 for a low energy, a wide gap and few dangling bonds. First the learned potential PET-MAD-S 1.6 quenched them from the melt at about 70 K/ps, with springs to keep hot anions from pairing. r²SCAN then aged each by keeping whichever of over 100 local disturbances lowered it, and r²SCAN+rVV10 relaxed it to zero stress. Plain r²SCAN then relaxed its atoms once more. Each site is a random O atom of a cell. The film only relaxes about the defect, and isn't melted or annealed with it, so an impurity that was there during growth may be bonded otherwise. Our plane-wave PAW DFT code relaxed each charge at fixed volume and spin, first in r²SCAN (500 eV) from distorted starts and from the neighbouring charges' structures, and then in HSE06 (450 eV) from the best of those, and at some sites also from the bond that two holes make in the cell with nothing added, at Γ. Spin–orbit coupling and zero-point motion are left out. Charged cells have Kumagai and Oba's correction, and vertical levels that of Gake et al., both in our own code, with the film's dielectric constants from perturbation theory in r²SCAN, at Γ in one to three of its cells. A carrier that is trapped away from the defect gets a point charge of its own, even in a neutral cell. Where such a neutral has one pair and no spin, the defect's point charge is shifted by the dipole of the ions' moves. With a distant carrier the correction is rough, and can be off by more than the error stated below.", "known_error": "In our tests, mostly on vacancies, H and main-group guests in oxides and nitrides, a site's thermodynamic level in HSE06 moved by 0.05 eV in VASP at the same structures (root mean square), by 0.2 in a cell four times as large, and by 0.2 with 60% more starts, which moved a mean of six sites by 0.1. Most hardly moved, and a few by 1 eV or more. Those starts moved HSE06's vertical levels by 0.4 eV, and formation energies in both HSE06 and r²SCAN by 0.2, apart from two sites in Si₃N₄. Where we compared them, HSE06's gaps of such cells lay from about 1.5 eV under measured ones (SiO₂ and AlN) to about 1 over (Nb₂O₅), so whether a level near an edge is in a real film's gap isn't settled.", "check_against_measurements": "We found no measured level of an identified defect in an amorphous nitride. In HSE06, eleven vertical levels in amorphous oxides were 0.9 eV from measured absorption, photoemission and detrapping energies (root mean square), which misses our bar of 0.6, though an absorption also has the attraction that these leave out. The error in a change was 1.2 eV, against 2.1 for predicting none. HSE06's thermodynamic levels in two silicate glasses failed against redox potentials in melts: under 80% of pairs were in order, and changes were worse than predicting none. A melt compensates each charge and these cells don't, and the errors follow the defect's charge, by about 1 eV for each unit.", "definitions": "A level is the Fermi level at which two relaxed charges are equal in energy, whatever barrier lies between them. A vertical level keeps the atoms of its first charge, and has no attraction between electron and hole. Each method's edges are its own highest filled and lowest empty levels of the same cell with nothing added. They can be tail states, and they and the film's own traps can lie on the miscoordinated atoms that a fast quench leaves. U is the level at which a charge gains an electron less that at which it loses one. It is given only at sites where every carrier is on or beside the defect, so its mean needn't be the difference of the mean levels. A carrier counts as spread if under about half of it lies in a sphere of 15 atoms' volume. So small a cell can't hold a shallow, hydrogen-like state. A state with no unpaired electron is spin-restricted. Some vertical levels' final states were also tried with two unpaired electrons, of parallel or opposed spins, and the lowest that is on or beside the defect counts. Each method has its own state of each charge, which is the lowest that it found before any correction, except that one with a spread carrier has to be 0.7 eV lower to count, and one with a carrier trapped elsewhere 0.5 eV. Charges that weren't tried can be lower, as the film itself can trap further carriers. A bond is any contact within 0.45 Å of the covalent radii's sum that no third atom bridges at over 80°. But two cations, or two anions, that have two N or O neighbours in common count as bonded only if they share a filled orbital near the gap. Formation energies have the Fermi level at the method's own valence edge, and exchange atoms with trigonal Se and O₂ molecules. They leave out what the glass itself gained, where undoing the defect shows a gain. An atom's spin or share is that in its Voronoi cell. Where a state lists contacts between the film's cations, two that have an N or O neighbour in common appear only if they share a filled orbital near the gap. A real bond can be missing from that list.", "charges_tried": ["+2", "+1", "0", "−1"], "site": "5 of 6", "place_angstrom": [0.55, 10.12, 9.12], "bonds_of_the_O_that_was_there_in_r2scan": "Hf at 2.11, Hf at 2.22, Hf at 2.23, Hf at 2.28 Å", "the_host_cells_atoms_by_number_of_bonds_in_r2scan": {"Hf": {"4": 2, "5": 2, "6": 10, "7": 6}, "N": {"3": 11, "4": 8, "5": 1}, "O": {"2": 23, "3": 24, "4": 3}, "Si": {"4": 20}}, "structure_before_relaxing_made_from_the_r2scan_host": {"lattice_angstrom": [[10.618, -0.481, -0.106], [-0.513, 11.614, -0.284], [-0.089, -0.256, 11.61]], "positions_angstrom": {"Hf1": [6.09, 10.87, 4.7], "Hf2": [5.88, 0.7, 11.68], "Hf3": [9.76, 3.67, 6.21], "Hf4": [1.76, 4.45, 9.17], "Hf5": [2.47, 8.96, 8.69], "Hf6": [9.91, 1.91, 2.24], "Hf7": [1.46, 0.13, 4.27], "Hf8": [2.86, 9.08, 4.97], "Hf9": [1.27, 7.53, 0.09], "Hf10": [4.61, 1.4, 3.72], "Hf11": [6.99, 8.47, 8.68], "Hf12": [1.08, 6.0, 3.4], "Hf13": [9.9, 6.25, 8.95], "Hf14": [1.81, 0.58, 9.73], "Hf15": [5.32, -0.4, 8.41], "Hf16": [8.43, -0.03, 9.3], "Hf17": [5.89, 6.72, 4.88], "Hf18": [1.42, 6.44, 6.51], "Hf19": [10.07, 9.62, 10.82], "Hf20": [10.38, 9.17, 7.0], "N21": [6.14, 7.63, 6.65], "N22": [10.36, 0.13, 10.39], "N23": [6.43, 0.44, 9.86], "N24": [4.68, 5.22, 5.79], "N25": [2.71, 1.22, 2.49], "N26": [1.7, 9.86, 3.48], "N27": [3.56, 3.17, 3.98], "N28": [1.33, 4.07, 2.5], "N29": [8.08, 9.82, 10.1], "N30": [0.23, 5.09, 7.69], "N31": [3.77, 3.9, 9.77], "N32": [4.62, 10.05, 6.0], "N33": [8.84, 2.13, 9.4], "N34": [4.44, 7.88, 3.98], "N35": [3.41, 7.6, 6.94], "N36": [6.13, 10.68, 0.53], "N37": [3.26, 1.52, 11.28], "N38": [-0.24, 3.24, 0.46], "N39": [10.15, 5.33, 4.83], "N40": [0.63, 1.97, 3.83], "O41": [10.26, 7.29, 3.1], "O42": [2.8, 5.41, 7.72], "O43": [8.35, 2.83, 2.98], "O44": [2.47, 7.1, 2.05], "O45": [5.02, 6.34, 1.87], "O46": [7.47, 2.22, 0.49], "O47": [5.77, 5.27, 11.04], "O48": [8.82, 7.84, 8.15], "O49": [6.4, 3.51, 9.19], "O50": [4.63, 1.17, 7.47], "O51": [4.69, 9.06, 8.51], "O52": [9.15, 0.14, 1.98], "O53": [9.87, 9.94, 2.9], "O54": [4.3, 8.8, 1.39], "O55": [5.83, 2.0, 2.27], "O56": [2.04, 4.97, 5.07], "O57": [7.78, 6.66, 4.2], "O58": [4.47, 3.91, 0.88], "O59": [8.12, 3.71, 7.21], "O60": [2.02, 1.0, 7.81], "O61": [5.23, 5.86, 8.55], "O62": [1.74, 7.43, 4.76], "O63": [2.45, 8.1, 10.43], "O64": [8.56, 4.93, 9.47], "O65": [5.99, 1.1, 5.02], "O66": [6.79, 4.5, 1.77], "O67": [2.13, 4.4, -0.09], "O68": [7.2, 9.95, 3.24], "O69": [10.13, 1.73, 6.39], "O70": [0.36, 5.96, 1.21], "O71": [8.37, 9.26, 0.91], "O72": [1.72, 9.71, 6.63], "O73": [3.01, 10.9, 9.09], "O74": [3.08, 0.7, 5.34], "O75": [7.27, -1.31, 8.09], "O76": [9.26, 10.97, 7.5], "O77": [0.87, 5.91, 10.16], "O78": [10.39, 10.8, 5.43], "O79": [3.05, 3.07, 6.58], "O80": [-0.44, 8.03, 10.62], "O81": [4.67, 10.92, 3.02], "O82": [0.99, 2.65, 9.65], "O83": [9.69, 7.99, 5.55], "O84": [0.76, 7.8, 7.92], "O85": [1.76, -0.21, 0.22], "O86": [0.51, 9.14, 1.12], "O87": [6.41, 8.04, 10.59], "O88": [8.33, -0.1, 5.69], "O89": [3.76, 11.34, 0.65], "Si90": [7.13, 2.93, 1.91], "Si91": [9.35, 6.81, 4.5], "Si92": [3.2, 1.47, 6.83], "Si93": [5.55, 5.13, 0.95], "Si94": [10.17, 1.83, 10.39], "Si95": [4.04, 7.54, 2.38], "Si96": [8.38, 10.25, 2.23], "Si97": [0.35, 9.21, 2.73], "Si98": [4.81, 8.63, 6.88], "Si99": [9.75, 0.18, 6.35], "Si100": [8.0, 3.52, 8.86], "Si101": [7.07, 9.29, 11.37], "Si102": [0.84, 4.42, 0.93], "Si103": [4.27, 6.06, 7.24], "Si104": [4.78, 10.32, 1.49], "Si105": [3.4, 3.22, 11.27], "Si106": [2.08, 2.71, 3.21], "Si107": [3.43, 4.12, 5.36], "Si108": [5.3, 4.61, 9.61], "Si109": [2.92, 0.67, 0.92], "Se110": [0.55, 10.12, 9.12]}}, "gap_in_hse06_ev": 4.62, "gap_in_r2scan_ev": 3.65, "levels": [{"charges": "+2/+1", "above_valence_edge_in_hse06_ev": 1.81, "below_conduction_edge_in_hse06_ev": 2.81, "above_valence_edge_in_r2scan_ev": 1.03, "notes_on_hse06": ["Here a carrier lies mainly on the film's atoms beyond the defect's first neighbours at charge +2, in a trap that the film has anyway or that the defect made."]}, {"charges": "+1/0", "above_valence_edge_in_hse06_ev": 0.48, "below_conduction_edge_in_hse06_ev": 4.14, "above_valence_edge_in_r2scan_ev": -0.03}, {"charges": "0/−1", "above_valence_edge_in_hse06_ev": 4.41, "below_conduction_edge_in_hse06_ev": 0.21, "above_valence_edge_in_r2scan_ev": 3.71, "notes_on_hse06": ["Here the spin changes on the atoms beside the Se, and hardly on the Se itself."]}, {"charges": "+2/0", "above_valence_edge_in_hse06_ev": 1.15, "below_conduction_edge_in_hse06_ev": 3.47, "above_valence_edge_in_r2scan_ev": 0.5, "notes_on_hse06": ["Here a carrier lies mainly on the film's atoms beyond the defect's first neighbours at charge +2, in a trap that the film has anyway or that the defect made."]}], "vertical_levels": [{"from_charge": "+1", "to_charge": "+2", "above_valence_edge_in_hse06_ev": -0.66, "below_conduction_edge_in_hse06_ev": 5.28, "notes_on_hse06": ["Here it lies within the valence band."]}, {"from_charge": "+1", "to_charge": "0", "above_valence_edge_in_hse06_ev": 1.67, "below_conduction_edge_in_hse06_ev": 2.95}, {"from_charge": "−1", "to_charge": "0", "above_valence_edge_in_hse06_ev": 3.41, "below_conduction_edge_in_hse06_ev": 1.21}], "u_by_charge_in_hse06_ev": {"0": 3.92}, "states_in_hse06": [{"charge": "+2", "unpaired_electrons": 0, "carriers": "some trapped elsewhere in the film", "lowest_of_the_charges_tried_at_fermi_levels": "below 1.15 eV", "formation_energy_in_r2scan_ev": 5.13, "correction_included_in_hse06_ev": 0.81, "bonds_of_the_added_Se": "Hf at 2.47, Hf at 2.52, Hf at 2.54, Hf at 2.69 Å", "new_bonds_between_anions": ["N22–N29 at 1.48 Å"], "trapped_pairs": [{"what": "two holes, in a new bond", "mainly_on": [{"atom": "N22", "from_the_added_atom_angstrom": 3.2, "bonds": "N at 1.49, Si at 1.87, Hf at 2.24, Hf at 2.81 Å"}, {"atom": "N29", "from_the_added_atom_angstrom": 3.1, "bonds": "N at 1.49, Si at 1.75, Hf at 2.04, Hf at 2.17 Å"}]}], "other_minima": [{"uncorrected_energy_over_this_in_hse06_ev": 0.77, "unpaired_electrons": 0, "carriers": "on or beside the defect"}, {"uncorrected_energy_over_this_in_hse06_ev": 1.32, "unpaired_electrons": 2}], "unpaired_electrons_tried_in_either_method": [0, 2], "starts": {"HSE06": 3, "r²SCAN": 14}, "largest_force_ev_per_angstrom": 0.013, "relaxed_positions_of_atoms_that_moved_over_0.15_angstrom": {"Hf1": [6.01, 10.7, 4.61], "Hf3": [9.6, 3.67, 6.22], "Hf4": [1.66, 4.31, 9.19], "Hf5": [2.53, 8.83, 8.63], "Hf6": [9.69, 1.64, 2.19], "Hf11": [6.98, 8.3, 8.42], "Hf14": [2.31, 0.75, 9.74], "Hf16": [8.33, 0.13, 9.24], "Hf18": [1.34, 6.29, 6.51], "Hf19": [10.13, 9.68, 11.4], "Hf20": [10.31, 9.14, 6.73], "N22": [9.68, 0.06, 11.32], "N25": [2.84, 1.19, 2.57], "N28": [1.56, 4.14, 2.5], "N29": [8.35, 10.55, 10.51], "N30": [0.19, 4.94, 7.72], "N37": [3.55, 1.6, 11.41], "N38": [-0.29, 3.25, 0.62], "N40": [0.63, 1.89, 3.58], "O45": [5.17, 6.41, 2.05], "O47": [5.63, 5.5, 11.05], "O49": [6.42, 3.59, 9.41], "O52": [8.66, 0.03, 2.59], "O57": [7.76, 6.43, 4.13], "O58": [4.4, 4.15, 0.96], "O59": [8.01, 3.69, 7.32], "O60": [2.19, 1.25, 7.88], "O66": [6.87, 4.56, 1.6], "O67": [2.04, 4.26, -0.13], "O68": [7.08, 9.44, 3.34], "O69": [9.91, 1.74, 6.08], "O75": [7.36, -1.42, 8.21], "O76": [9.17, 11.22, 7.48], "O79": [3.27, 3.13, 6.57], "O80": [-0.42, 8.03, 10.78], "O82": [0.87, 2.32, 9.91], "O83": [9.55, 7.92, 5.43], "O85": [1.72, 0.12, 0.26], "O86": [0.64, 9.15, 1.24], "O87": [6.84, 8.42, 10.4], "O88": [8.28, -0.39, 5.61], "Si91": [9.31, 6.67, 4.44], "Si92": [3.36, 1.55, 6.81], "Si94": [10.02, 1.77, 10.65], "Si96": [8.25, 10.06, 2.48], "Si99": [9.62, 0.18, 6.25], "Si101": [7.17, 9.61, 11.41], "Se110": [0.35, 10.31, 9.19]}}, {"charge": "+1", "unpaired_electrons": 1, "carriers": "on or beside the defect", "formation_energy_in_r2scan_ev": 6.17, "correction_included_in_hse06_ev": 0.27, "bonds_of_the_added_Se": "Hf at 2.48, Hf at 2.53, Hf at 2.54, Hf at 2.65 Å", "atoms_with_most_spin": [{"atom": "N22", "spin": 0.56, "from_the_added_atom_angstrom": 2.6, "bonds": "Si at 1.75, Hf at 2.27, Hf at 2.31, Hf at 2.42 Å"}, {"atom": "Se110", "spin": 0.21}], "other_minima": [{"uncorrected_energy_over_this_in_hse06_ev": 1.29, "unpaired_electrons": 1, "carriers": "some trapped elsewhere in the film"}], "unpaired_electrons_tried_in_either_method": [1], "starts": {"HSE06": 2, "r²SCAN": 14}, "largest_force_ev_per_angstrom": 0.035, "relaxed_positions_of_atoms_that_moved_over_0.15_angstrom": {"Hf14": [2.02, 0.76, 9.8], "Hf19": [9.82, 9.83, 11.35], "Hf20": [10.31, 9.15, 6.74], "N37": [3.39, 1.56, 11.39], "O43": [8.37, 2.63, 2.89], "O45": [5.16, 6.38, 1.92], "O52": [9.47, -0.13, 1.67], "O53": [9.76, 9.79, 3.02], "O57": [7.75, 6.54, 4.1], "O60": [2.14, 1.1, 7.88], "O68": [7.14, 10.14, 3.21], "O71": [8.23, 9.12, 0.97], "O80": [-0.54, 7.97, 10.75], "O83": [9.58, 7.89, 5.46], "O85": [1.68, -0.02, 0.36], "Si91": [9.31, 6.69, 4.43], "Se110": [0.31, 10.16, 9.24]}}, {"charge": "0", "unpaired_electrons": 0, "lowest_of_the_charges_tried_at_fermi_levels": "above 1.15 eV and below 4.41 eV", "formation_energy_in_r2scan_ev": 6.14, "bonds_of_the_added_Se": "Hf at 2.51, Hf at 2.56, Hf at 2.57, Hf at 2.58 Å", "unpaired_electrons_tried_in_either_method": [0], "starts": {"HSE06": 1, "r²SCAN": 11}, "largest_force_ev_per_angstrom": 0.032, "relaxed_positions_of_atoms_that_moved_over_0.15_angstrom": {"Hf5": [2.58, 8.83, 8.67], "Hf9": [1.1, 7.58, -0.03], "Hf14": [1.87, 0.72, 9.83], "Hf19": [9.69, 10.2, 11.32], "Hf20": [10.34, 9.12, 6.85], "N22": [10.18, 0.3, 10.52], "N29": [7.97, 9.91, 10.18], "N37": [3.42, 1.57, 11.37], "N38": [-0.36, 3.42, 0.43], "O43": [8.36, 2.66, 2.92], "O44": [2.63, 6.93, 2.22], "O45": [5.24, 6.41, 1.89], "O52": [9.41, -0.02, 1.76], "O59": [8.06, 3.68, 7.08], "O60": [2.09, 1.09, 7.91], "O63": [2.48, 7.9, 10.35], "O64": [8.45, 4.96, 9.31], "O68": [7.17, 10.11, 3.24], "O80": [-0.69, 7.7, 10.74], "O85": [1.61, 0.17, 0.39], "Si94": [10.06, 1.98, 10.38], "Si100": [7.92, 3.54, 8.72], "Se110": [0.39, 9.97, 9.41]}}, {"charge": "−1", "unpaired_electrons": 1, "carriers": "on or beside the defect", "lowest_of_the_charges_tried_at_fermi_levels": "above 4.41 eV", "formation_energy_in_r2scan_ev": 9.85, "correction_included_in_hse06_ev": -0.02, "bonds_of_the_added_Se": "Hf at 2.56, Hf at 2.60, Hf at 2.61, Hf at 2.66 Å", "atoms_with_most_spin": [{"atom": "Hf14", "spin": 0.65, "from_the_added_atom_angstrom": 2.6, "bonds": "O at 1.97, O at 2.19, O at 2.27, N at 2.35, O at 2.50, Se at 2.60 Å"}], "other_minima": [{"uncorrected_energy_over_this_in_hse06_ev": -0.34, "unpaired_electrons": 1, "carriers": "some trapped elsewhere in the film"}], "unpaired_electrons_tried_in_either_method": [1], "starts": {"HSE06": 2, "r²SCAN": 11}, "largest_force_ev_per_angstrom": 0.033, "relaxed_positions_of_atoms_that_moved_over_0.15_angstrom": {"Hf2": [5.72, 0.7, 11.64], "Hf5": [2.59, 8.83, 8.66], "Hf6": [10.01, 1.87, 1.92], "Hf9": [1.04, 7.69, -0.09], "Hf14": [2.23, 0.81, 9.75], "Hf16": [8.33, 0.12, 9.36], "Hf19": [9.61, 10.38, 11.36], "N21": [6.28, 7.71, 6.64], "N22": [9.67, 0.55, 11.0], "N25": [2.83, 1.22, 2.64], "N29": [7.97, 9.9, 10.16], "N33": [8.78, 2.27, 9.21], "N34": [4.64, 7.97, 4.09], "N36": [5.97, 10.66, 0.52], "N37": [3.56, 1.63, 11.5], "N38": [-0.46, 3.72, 0.37], "N40": [0.61, 1.87, 3.66], "O43": [8.43, 2.64, 2.75], "O44": [2.81, 6.77, 2.42], "O45": [5.4, 6.55, 1.88], "O46": [7.3, 2.26, 0.33], "O49": [6.31, 3.51, 9.01], "O52": [9.33, -0.08, 1.91], "O53": [9.77, 9.74, 3.04], "O54": [4.15, 8.8, 1.51], "O58": [4.44, 4.23, 1.0], "O59": [8.01, 3.74, 7.0], "O60": [2.14, 1.2, 7.83], "O63": [2.49, 7.92, 10.35], "O64": [8.38, 5.03, 9.23], "O69": [10.09, 1.7, 6.24], "O70": [0.63, 6.15, 1.25], "O71": [8.23, 9.22, 0.94], "O73": [3.11, 10.79, 9.06], "O79": [3.24, 3.14, 6.55], "O80": [-0.75, 7.73, 10.7], "O82": [0.85, 2.62, 9.76], "O85": [1.5, 0.46, 0.42], "O89": [3.55, 11.24, 0.63], "Si92": [3.33, 1.56, 6.82], "Si93": [5.7, 5.26, 0.96], "Si94": [9.96, 2.11, 10.42], "Si95": [4.24, 7.52, 2.51], "Si96": [8.35, 10.12, 2.32], "Si100": [7.89, 3.59, 8.64], "Si102": [0.85, 4.58, 0.9], "Si105": [3.5, 3.34, 11.39], "Si109": [2.93, 0.81, 1.04], "Se110": [0.44, 10.15, 9.49]}}]}